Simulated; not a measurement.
{"title": "HBr splitting its H–Br bond, from starts over In and O, on fluorinated bixbyite In₂O₃(111), with 10.1 F per nm²", "sort": "an etchant's dissociation", "process": "chemical etching, by neutral molecules or atoms in a vacuum, with no ions, light or solvent", "equation": "the surface + HBr(g) → Br (on 1 In) + H (on 1 O)", "notation": "A star marks an atom that is bound to the rest of the solid, a dot a dangling bond, and (g) one molecule or atom in the gas.", "surface": "fluorinated bixbyite In₂O₃(111), with 10.1 F per nm².", "molecules": ["HBr, hydrogen bromide"], "series": [{"series": "A molecule parts over two of the surface's atoms (the proton's relay: none; the surface: fluorinated bixbyite In₂O₃(111), with 10.1 F per nm²; the atoms to which its halves are drawn: In and O)", "what_changes": "the etchant", "here": "HBr"}, {"series": "A molecule parts over two of the surface's atoms (the etchant: HBr; the proton's relay: none; the atoms to which its halves are drawn: a cation and O)", "what_changes": "the surface and its site", "here": "fluorinated bixbyite In₂O₃(111), with 10.1 F per nm²; In and O"}], "method": {"slab": "The slab was cut from the bulk crystal, with 3 trilayers, of which the lowest is held. Some of the top layer's O were each exchanged for two F, at places that were sought with the learned potential PET-MAD and ranked in r²SCAN+rVV10. That layer is a disordered oxyfluoride, with one F in nine below the plane of its In. Its back is bare and relaxed. For this record DFT relaxed all but the 40 held atoms of the slab's 129 (In₄₈O₆₃F₁₈), in a periodic cell of 14.32 by 14.32 Å at 120° (1.78 nm²) that is 25 Å high.", "dft": "Plane-wave PAW DFT, with a cutoff of 570 eV (around which the plane waves fade out), the Γ point alone, Gaussian smearing of 0.01 eV and a dipole correction. Each gas is one molecule in a box, at the same cutoff. Structures were converged on r²SCAN+rVV10's own forces, to 0.03 eV/Å unless a doubt says otherwise, by our optimiser, in which a learned potential only chooses the next point. Each energy is then a single point with a search for lower electronic states, magnetic ones included. The values in HSE06-D3(BJ), rev-vdW-DF2, RPBE and ωB97M-V are such single points on r²SCAN+rVV10's structures, and not those methods' own minima or saddles. RPBE has no dispersion term, so can put a state that dispersion binds, as it does a large adsorbed molecule, far too high.", "search": "Paths were searched with the potential PET-MAD (PET-MAD-S 1.6, learned from r²SCAN without spin), with D3(BJ) added. From 6 choices of reacting atoms it relaxed 80 poses with the bonds half made, tried to climb from 10 of them to saddles, and drove the bonds from 10 other starts, and found 10 paths, repeats included. The choices were of these sorts: over two bonded atoms; over two atoms that aren't bonded. One of the lowest paths was then tried in DFT. A lower path, or another reaction altogether, may exist. Any barrier between the gas and the path's start wasn't searched for in DFT. Beside those counts, a second search from 30 new starts, with another learned potential, offered DFT two further paths.", "zero_point_terms": "They are harmonic, from the vibrations of 11 atoms at and around the reacting bonds, with all the others held.", "warnings": "The optimiser's points go through the program's interface for dynamics, which can warn of a trajectory's energy whenever the search jumps to an unrelated structure. A real change of electronic state at a given structure shows against its single point, and is then listed as a doubt."}, "known_errors": ["This sort of step hasn't been checked against measurements. Where 17 saddles from the same search were set against experiments, mostly for small molecules on silicon and metals, r²SCAN+rVV10's energy from the gas was off by 0.38 eV on average (70% of their mean size), and too low in 16.", "In a random 44 steps with a whole barrier, a harder search from another seed moved that by a mean 0.04 eV (3%), and lowered no highest saddle by over 0.05 eV, but in two it found only a barrier 0.3 or 0.5 eV (5 or 48%) higher. Of eight with a partial or stray path, it lowered one by 1.05 eV (75% of those barriers' mean). Of 11 with no barrier, it gave a saddle in one. ", "Energies are electronic ones, extrapolated to no smearing, with no zero-point, thermal or entropy terms and no spin–orbit coupling. They hold for this slab and coverage, and the slab's size wasn't varied for this case."], "doubts": ["Some of these results are doubtful; see the notes after them."], "reacting_bonds": {"mechanism_searched": "The molecule's Br is drawn towards In, but may end elsewhere. Its H is drawn towards O, but may end elsewhere.", "site_and_mechanism": "over two bonded atoms", "bonds_to_break": ["Br130–H131"], "pairs_that_the_search_drew_together": ["In103–Br130", "O115–H131"]}, "outcome": "No barrier was found along this path. DFT followed it downhill to the reacted state. It starts 0.18 eV below the reactants apart, with the gas's nearest atom 2.9 Å from one of the surface's.", "values": [{"quantity": "barrier from the path's start to its end", "definition": "No saddle was found, in r²SCAN+rVV10. The other methods didn't test that.", "eV": {"r²SCAN+rVV10": 0.0}}, {"quantity": "reaction energy", "definition": "The energy of the path's end less that of the reactants apart. It's negative where the step releases energy. The product is the minimum in which this path ends, and may not be the lowest.", "eV": {"r²SCAN+rVV10": -1.08, "HSE06-D3(BJ)": -1.09, "rev-vdW-DF2": -0.85, "RPBE": -0.33, "ωB97M-V": -1.03}, "agreement": "The slab's 4 methods with dispersion agree on the sign, and span 0.24 eV, or 22% of r²SCAN+rVV10's value. RPBE, without dispersion, has the same sign as r²SCAN+rVV10.", "zero_point_term_to_add_eV": {"r²SCAN+rVV10": 0.15}}], "notes": ["A separate search over sites and conformers found no product of this equation alone that lies more than 0.05 eV below this path's.", "DFT's first path had no barrier, and ended on the surface, before anything left, at -1.08 eV from the reactants apart in r²SCAN+rVV10. It then tried the proposed paths whose products the potential put lower. That gave a path whose saddles and end reach -1.11 eV, and whose end, which may be no minimum or may have reacted further, lies at -1.11 eV. It was less sound or not clearly better, so this record gives the first. The first's end lies at -1.08 eV."], "states": {"about": "All of these are r²SCAN+rVV10's, unless a key names another method. An atom's number is its place in the cell, and a bonded neighbour is any atom within about 1.3 times the sum of the covalent radii, which at a saddle can be a mere contact. Energies count from the surface before the step, with any arriving gas far away. Stiff vibrations are the harmonic ones above 1300 cm⁻¹, of the atoms around the reacting bonds alone. A slab's gap and edges are those of the whole thin slab at its k-points, surface states and underside included, so they aren't the material's own. Where a molecule has no bound empty level, its LUMO is a state of its box. The dipole is the whole cell's, and is positive where its positive end is on top.", "in_order": [{"state": "the surface before the step", "is": "a minimum", "bonded_neighbours_Å": {"In103": "O85 2.08, O115 2.10, O88 2.15, O83 2.35, F123 2.19, F129 2.21", "O115": "In98 2.08, In103 2.10, In106 2.11"}, "bader_charges_e": {"In103": 2.02, "O115": -1.23}, "gap_eV": {"r²SCAN+rVV10": 1.55, "HSE06-D3(BJ)": 2.55}, "band_edges_from_the_vacuum_eV": {"r²SCAN+rVV10": {"highest_filled": -7.66, "lowest_empty": -6.11}, "HSE06-D3(BJ)": {"highest_filled": -8.44, "lowest_empty": -5.89}}, "dipole_e_Å": -1.09}, {"state": "the arriving gas", "is": "a molecule of HBr", "lengths_Å": {"Br130–H131": 1.42}, "stiff_vibrations_per_cm": [2637], "bonded_neighbours_Å": {"Br130": "H131 1.42", "H131": "Br130 1.42"}, "bader_charges_e": {"Br130": -0.13, "H131": 0.13}, "homo_lumo_gap_eV": {"r²SCAN+rVV10": 6.8, "HSE06-D3(BJ)": 7.31}}, {"state": "the path's start", "is": "no minimum, but the point from which DFT's free relaxation began, as the potential's search placed it", "energy_eV": -0.18, "lengths_Å": {"Br130–H131": 1.42, "In103–Br130": 4.13, "O115–H131": 2.87}}, {"state": "the path's end", "is": "a minimum", "energy_eV": -1.08, "lengths_Å": {"Br130–H131": 2.31, "In103–Br130": 2.55, "O115–H131": 0.98}, "stiff_vibrations_per_cm": [3440], "bonded_neighbours_Å": {"In103": "O85 2.10, O88 2.16, O115 2.42, O83 2.57, F129 2.30, F123 2.33, Br130 2.55", "O115": "H131 0.98, In98 2.12, In106 2.17, In103 2.42", "Br130": "In103 2.55", "H131": "O115 0.98"}, "bader_charges_e": {"In103": 1.9, "O115": -1.27, "Br130": -0.52, "H131": 0.61, "sum over the atoms from the gas": 0.1}, "gap_eV": {"r²SCAN+rVV10": 1.38, "HSE06-D3(BJ)": 2.15}, "dipole_e_Å": -1.24, "other_bonds_since_the_reactants": "In99–F123 formed"}]}, "structures": {"about": "Positions in Å of the reacting groups and the atoms that hold them, with the vacuum along +z. The minima and saddles are r²SCAN+rVV10's. The slab is periodic in its plane, so two bonded atoms may be printed a cell apart.", "the path's start": "O83 12.79 0.94 11.90; O85 10.90 -1.61 12.06; O88 9.10 0.82 12.17; In98 12.74 2.95 12.69; In103 10.92 0.18 13.13; In106 9.12 2.89 13.07; O115 11.04 2.23 13.63; F123 9.56 -1.12 14.23; F129 12.74 -0.74 13.98; Br130 11.24 1.37 17.08; H131 11.09 2.65 16.47", "the path's end": "O83 12.75 0.96 11.97; O85 10.83 -1.62 12.15; O88 9.19 0.86 12.25; In98 12.86 2.98 12.63; In103 10.83 0.06 13.40; In106 9.04 2.91 13.03; O115 11.08 2.46 13.64; F123 8.99 -1.18 14.12; F129 12.85 -0.93 13.89; Br130 10.97 0.51 15.91; H131 11.15 2.41 14.62"}, "notes_on_the_results": {"doubts": ["The ending has many forms. This is the lowest that a search found in this cell, and an adsorbate may bring about a lower one. The slab's highest filled level lies in its lower half, about 0.3 eV inside the upper half's gap."]}, "run_times": ["search for the step's paths with the learned potential PET-MAD and D3(BJ) (131 atoms): 855 s on 16 vCPUs (AMD EPYC).", "starts for a second search with the learned potential PET-MAD and D3(BJ) (131 atoms): 244 s on 8 vCPUs (Intel Xeon).", "searches for saddles and their ends with a learned potential, and not DFT (131 atoms): 13 s on one shared H100.", "single points on a second search's paths with the learned potential PET-MAD and D3(BJ) (131 atoms): 153 s on 4 vCPUs (Intel Xeon).", "r²SCAN+rVV10 relaxation, with the learned potential PET-MAD choosing the steps, 6 runs (129 to 131 atoms): 102 to 403 s each on 16 vCPUs (AMD EPYC, Intel Xeon).", "r²SCAN+rVV10 single point, with a search for lower electronic states, 10 runs (129 to 131 atoms): 82 to 722 s each on 16 vCPUs (AMD EPYC, Intel Xeon).", "r²SCAN+rVV10 relaxation of a molecule in the DFT code, with the learned potential PET-MAD choosing the steps (2 atoms): 16 s on 8 vCPUs (AMD EPYC).", "r²SCAN+rVV10 single point of a molecule in the DFT code, with a search for lower electronic states (2 atoms): 19 s on 8 vCPUs (AMD EPYC).", "r²SCAN+rVV10 search for saddles and their ends in the DFT code, with the learned potential PET-MAD choosing the steps, 2 runs (131 atoms): 190 to 1,561 s each on 16 vCPUs (AMD EPYC, Intel Xeon).", "search for the lowest product with the learned potential PET-MAD and D3(BJ) (131 atoms): 505 s on 16 vCPUs (AMD EPYC).", "rev-vdW-DF2 single point of a molecule in the DFT code, with a search for lower electronic states (2 atoms): 18 s on 8 vCPUs (AMD EPYC).", "RPBE single point of a molecule in the DFT code, with a search for lower electronic states (2 atoms): 8 s on 8 vCPUs (AMD EPYC).", "HSE06-D3(BJ) single point of a molecule in the DFT code, with a search for lower electronic states (2 atoms): 16 s on 8 vCPUs (AMD EPYC).", "ωB97M-V single point of a molecule in the DFT code, with a search for lower electronic states (2 atoms): 47 s on 8 vCPUs (AMD EPYC).", "rev-vdW-DF2 single point, with a search for lower electronic states, 4 runs (129 to 131 atoms): 57 to 178 s each on 16 vCPUs (AMD EPYC, Intel Xeon).", "RPBE single point, with a search for lower electronic states, 4 runs (129 to 131 atoms): 49 to 183 s each on 16 vCPUs (AMD EPYC, Intel Xeon).", "HSE06-D3(BJ) single point, with a search for lower electronic states, 2 runs (129 to 131 atoms): 17 to 19 s each on one H100.", "ωB97M-V single point, with a search for lower electronic states, 3 runs (129 to 131 atoms): 1,922 to 2,473 s each on 16 vCPUs (AMD EPYC 9755, Intel Xeon).", "ωB97M-V single point, with a search for lower electronic states (131 atoms): 42 s on one H100.", "r²SCAN+rVV10 force constants by finite differences in the DFT code, 4 runs (129 to 131 atoms): 864 to 2,472 s each on 16 vCPUs (Intel Xeon).", "r²SCAN+rVV10 force constants by finite differences in the DFT code (2 atoms): 28 s on 8 vCPUs (AMD EPYC).", "HSE06-D3(BJ) single point, with a search for lower electronic states, 2 runs (131 atoms): 498 to 941 s each on 16 vCPUs (AMD EPYC, Intel Xeon)."]}